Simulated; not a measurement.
{"formula": "Ni3TeO6", "space_group": "R3", "property": "Bader charges", "method": {"name": "r²SCAN+U (U = 2.4 eV on Ni), with Bader's analysis of the density", "program": "our DFT code", "known_error": "In our tests on over 100 crystals, our DFT code's and VASP's mean charges of an element differed by 0.01 e in the median, and by about 0.3 e at most, in perchlorates, where our DFT code's match a calculation with all the electrons."}, "notes": ["Sites are numbered by element in the order of the structure's list, and are given only where an element's atoms differ by 0.05 e or more.", "A Bader charge is not an oxidation state: in a salt it's usually smaller, and in an alloy it also counts how the atoms share the space.", "Our own script averages the atoms' charges, and gives any maximum of the density on a bond between two like atoms of a non-metal or metalloid to those atoms.", "The values leave out spin–orbit coupling.", "The remaining notes are on the crystal's structure and ground state.", "In our tests on oxides of divalent Mn or Ni, the gap in r²SCAN with a U was mostly too narrow, by up to 1.8 eV.", "r²SCAN+U can choose the wrong magnetic order, or give one to a crystal that really has none."], "caution": "The crystal's structure or ground state is in some doubt; see the notes after the results.", "values": {"mean_charges_e": {"Ni": 1.36, "Te": 3.36, "O": -1.24}, "charges_of_unlike_sites_e": {"Ni1": 1.33, "Ni2": 1.39, "Ni3": 1.35}, "mean_basin_volumes_Å3": {"Ni": 8.9, "Te": 8.7, "O": 11.5}}, "structure": {"cell": {"a": 5.117, "c": 13.805}, "sites": [["Ni", "3a", 0, 0, 0], ["Ni", "3a", 0, 0, 0.2025], ["Ni", "3a", 0, 0, 0.4933], ["Te", "3a", 0, 0, 0.694], ["O", "9b", 0.0308, 0.6916, 0.764], ["O", "9b", 0.0405, 0.3706, 0.2694]], "relaxed_in": "r²SCAN+U (U = 2.4 eV on Ni)", "starting_structure": "a measured one from the Crystallography Open Database"}, "ground_state": {"method": "r²SCAN+U", "program": "our DFT code", "energy_above_hull_meV_per_atom": 0, "magnetic_order": "antiferromagnetic"}, "notes_on_the_results": {"notes": ["The remaining notes are on the crystal's structure and ground state.", "Learned potentials relaxed some other structures of this formula and put them higher, and DFT didn't calculate them, so one may still be lower."]}, "run_times": {"this_property": ["Our DFT code, r²SCAN+U single point with Bader charges (20 atoms, 256 k-points, spin-polarised): 31 s on 16 vCPUs (AMD EPYC)."]}}